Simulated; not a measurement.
{"formula": "Ca3CoN3", "space_group": "P6_3/m", "property": "Bader charges", "method": {"name": "r²SCAN, with Bader's analysis of the density", "program": "our DFT code", "known_error": "In our tests on over 100 crystals, our DFT code's and VASP's mean charges of an element differed by 0.01 e in the median, and by about 0.3 e at most, in perchlorates, where our DFT code's match a calculation with all the electrons."}, "notes": ["A Bader charge is not an oxidation state: in a salt it's usually smaller, and in an alloy it also counts how the atoms share the space.", "Our own script averages the atoms' charges, and gives any maximum of the density on a bond between two like atoms of a non-metal or metalloid to those atoms.", "The remaining notes are on the crystal's structure and ground state.", "r²SCAN can choose the wrong magnetic order, or give one to a crystal that really has none."], "caution": "The crystal's structure or ground state is in some doubt; see the notes after the results.", "structure": {"cell": {"a": 7.178, "c": 4.942}, "sites": [["Ca", "6h", 0.3609, 0.0762, 0.25], ["Co", "2c", "1/3", "2/3", 0.25], ["N", "6h", 0.097, 0.6971, 0.25]], "relaxed_in": "r²SCAN", "starting_structure": "a calculated one from the Materials Project"}, "values": {"mean_charges_e": {"Ca": 1.44, "Co": 0.73, "N": -1.69}, "mean_basin_volumes_Å3": {"Ca": 13.3, "Co": 14.3, "N": 18.7}}, "ground_state": {"method": "r²SCAN", "program": "our DFT code", "energy_above_hull_meV_per_atom": 0, "magnetic_order": "antiferromagnetic", "kind_of_order_is_decided_in_this_method": false}, "notes_on_the_results": {"notes": ["The remaining notes are on the crystal's structure and ground state.", "Learned potentials relaxed some other structures of this formula and put them higher, and DFT didn't calculate them, so one may still be lower.", "The magnetic order is undecided, since the states that were compared may fill their orbitals differently.", "Without a U, the gap in r²SCAN of a compound with moments on an open d shell can be several times too narrow."]}, "run_times": {"this_property": ["Our DFT code, r²SCAN single point with Bader charges (28 atoms, 100 k-points, spin-polarised): 51 s on 16 vCPUs (AMD EPYC)."]}}